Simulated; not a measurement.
{"formula": "CaAgGe2O6", "space_group": "C2/c", "property": "orbital make-up of the electronic states", "method": {"name": "r²SCAN, with Löwdin's projections of the states", "program": "our DFT code", "known_error": "In our tests on 61 crystals, our DFT code and VASP agreed within 0.05 eV on a centre and 1 point on a share nine times in ten, but another choice of orbitals often changes a share by 10 to 60% of itself, and typically moves a centre by 0.1 eV, or by 0.3 for an early metal's d and 0.7 for a metal's p."}, "notes": ["Our DFT code projects the states on free atoms' orbitals, made orthogonal by Löwdin's method, and our own script averages over energy, so counts and shares are approximate.", "A shell's centre is the mean energy of the middle 80% of its filled states, over all its element's atoms, and its marks are the means around their 10% and 90% points. Its count includes its share of the bonds, so a formally empty shell has one too.", "What a shell has below the lowest energy that is counted, as in the 2s bands of N, O and F, is left out, so its count can be short.", "Energies are from the valence-band top, and states are counted down to −12 eV, or −17 for Ge 4s. A shell may have gaps between its marks, so its centre is a mean and needn't be a level. Weight in a distant band can pull a mark far out, and the centre too.", "The shares of the highest filled and the lowest empty state are means over any states that are degenerate with them. Those within 0.3 eV can differ, since a flatter band nearby can outweigh that state.", "The rest of the states lies in shells that aren't named, such as most elements' outer s, or in no orbital, as between the atoms. Most metals' empty p shells aren't projected on, so their neighbours' counts and shares take in part of that weight.", "The empty d shell of Ca is projected on for the shares, and not for the counts.", "The d shell of Ca is wide enough to take in part of the neighbours' states, so its weight in the filled states can be too high.", "The remaining notes are on the crystal's structure and ground state.", "r²SCAN can choose the wrong magnetic order, or give one to a crystal that really has none."], "caution": "The crystal's structure or ground state is in some doubt; see the notes after the results.", "values": {"filled_shells": {"Ag 4d": {"electrons_per_atom": 9.4, "centre_eV": -2.74, "lower_mark_eV": -4.6, "upper_mark_eV": -0.8}, "Ge 4s": {"electrons_per_atom": 0.5, "centre_eV": -7.5, "lower_mark_eV": -8.7, "upper_mark_eV": -5.1}, "Ge 4p": {"electrons_per_atom": 1.0, "centre_eV": -4.32, "lower_mark_eV": -6.1, "upper_mark_eV": -2.2}, "O 2p": {"electrons_per_atom": 5.1, "centre_eV": -2.64, "lower_mark_eV": -5.7, "upper_mark_eV": -0.9}}, "shares_within_0.3_eV_of_the_valence_band_top_percent": {"O 2p": 61, "Ag 4d": 31, "Ge 4p": 1, "Ca 3d": 1, "the rest": 6}, "shares_within_0.3_eV_of_the_conduction_band_bottom_percent": {"O 2p": 48, "Ag 4d": 41, "Ge 4p": 2, "Ca 3d": 1, "the rest": 8}, "shares_of_the_highest_filled_state_percent": {"O 2p": 65, "Ag 4d": 28, "Ge 4p": 1, "the rest": 5}, "shares_of_the_lowest_empty_state_percent": {"O 2p": 46, "Ag 4d": 42, "Ge 4p": 2, "Ca 3d": 1, "the rest": 9}}, "structure": {"cell": {"a": 10.498, "b": 9.696, "c": 5.679, "beta": 108.54}, "sites": [["Ag", "4e", 0, 0.2271, 0.25], ["Ca", "4e", 0, 0.6016, 0.25], ["Ge", "8f", 0.2013, 0.0835, 0.7215], ["O", "8f", 0.1249, 0.4154, 0.1628], ["O", "8f", 0.1257, 0.2413, 0.6181], ["O", "8f", 0.1372, 0.0279, 0.9611]], "relaxed_in": "r²SCAN", "starting_structure": "a calculated one from the Alexandria database"}, "ground_state": {"method": "r²SCAN", "program": "our DFT code", "energy_above_hull_meV_per_atom": 67, "magnetic_order": "antiferromagnetic", "kind_of_order_is_decided_in_this_method": false}, "notes_on_the_results": {"notes": ["The remaining notes are on the crystal's structure and ground state.", "The magnetic order is undecided, since the lowest states are too close to rank with confidence.", "The gap depends on the order: in r²SCAN and on the same k-points, another state, with a net moment of 1.0 μB per formula unit, has a gap that is 0.15 eV narrower.", "Without a U, the gap in r²SCAN of a compound with moments on an open d shell can be several times too narrow."]}, "run_times": {"this_property": ["Our DFT code, r²SCAN single point with density of states, 2 runs (40 atoms, 60 k-points, 336-point k-mesh for the density of states, spin-polarised): 6.7 to 7.6 min each on 16 vCPUs (AMD EPYC).", "Of these, the runs added for the analysis of the shells (methods run: r²SCAN) used 2.0 vCPU-hours.", "Of these, the runs added for the analysis of the band edges (methods run: r²SCAN) used 1.8 vCPU-hours.", "A calculation may also rest on runs that weren't added for it."]}}